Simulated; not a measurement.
{"formula": "BaAg2GeSe3S", "space_group": "P1", "property": "band gap under pressure", "method": {"name": "r²SCAN+rVV10, from cells of slightly less and more volume with the shape and atoms relaxed, at 0 K", "program": "dft", "known_error": "In our tests of r²SCAN on nine mostly stiff crystals without moments, the gap's dE/d ln V was on average 1.0 eV from the measured one and its dE/dP 7 meV per GPa, though a soft crystal's error per GPa can be many times that."}, "notes": ["The remaining notes are on the crystal's structure and ground state.", "r²SCAN+rVV10 puts Cu's and Ag's filled d levels too high, so such a compound's gap is typically 0.6 to 1.1 eV too narrow, and can close."], "structure": {"cell": {"a": 6.412, "b": 6.456, "c": 6.472, "alpha": 112.32, "beta": 114.46, "gamma": 101.35}, "sites": [["Ag", "1a", 0, 0, 0], ["Ag", "1a", 0.3587, 0.3601, 0.9683], ["Ba", "1a", 0.1812, 0.6716, 0.4926], ["Ge", "1a", 0.6652, 0.178, 0.4909], ["Se", "1a", 0.0225, 0.5324, 0.8766], ["Se", "1a", 0.6435, 0.1465, 0.1062], ["Se", "1a", 0.7098, 0.8253, 0.4944], ["S", "1a", 0.3199, 0.1973, 0.4829]], "relaxed_in": "r²SCAN+rVV10", "starting_structure": "a calculated one from the Open Quantum Materials Database"}, "values": {"gap_slope_with_pressure_meV_per_GPa": -56.3, "gap_slope_with_log_volume_eV": 2.16, "least_direct_gap_slope_with_log_volume_eV": 2.16, "hydrostatic_bulk_modulus_GPa": 38.4}, "ground_state": {"method": "r²SCAN+rVV10", "program": "dft", "energy_above_hull_meV_per_atom": 3, "band_gap_eV": 0.57, "magnetic_order": "none"}, "notes_on_the_results": {"notes": ["With 2% less and more volume (steps of 0.02 in ln V), and the shape and atoms relaxed, the pressure changes by +0.82 and −0.72 GPa, which is a bulk modulus of 38.4 GPa. Each 1% of volume changes a by 0.36%, b by 0.36% and c by 0.36%, and the angles too.", "The r²SCAN+rVV10 gap changes by −40 meV when squeezed and by +47 meV when stretched, so dE/d ln V is 2.16 eV and dE/dP is −56.3 meV per GPa.", "The gap stays direct, so the least direct gap has nearly the same slope."]}, "run_times": {"this_property": ["r²SCAN+rVV10 relaxation in a fixed cell, 11 runs (8 atoms, 6×6×6 k-mesh): from 19 s (1 step) to 72 s (5 steps) on 16 vCPUs (AMD EPYC), summing to 8.1 min.", "r²SCAN+rVV10 single point with band energies, 3 runs (8 atoms, 5×5×5 k-mesh, bands at 119 k-points): 18 to 23 s each on 16 vCPUs (AMD EPYC), summing to 59 s.", "Together these used 2.4 vCPU-hours."]}}